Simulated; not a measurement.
{"formula": "WO3", "space_group": "Pbcm", "property": "Seebeck coefficient against doping and temperature", "of": {"carriers": "electrons"}, "method": {"name": "Boltzmann equation at a constant relaxation time, on HSE06's bands with spin–orbit coupling, as our own script fitted them to its levels and r²SCAN's", "program": "The DFT code and BoltzTraP2 26.3.1", "known_error": "In our only tests with gaps over 1 eV in r²SCAN, on three oxides and TiCoSb, whose gaps reach 2.2 eV, it fell short of all 14 measured coefficients, typically by a third."}, "notes": ["BoltzTraP2 interpolated the bands from 278 k-points that symmetry leaves distinct, and misses further points near the edges by about 1 meV.", "Each mass is that of one parabolic band with as many electrons and the same conductivity or Seebeck coefficient.", "While one sign of carrier conducts, the coefficient depends on how the relaxation time changes with energy, and not on its length. The second set of values has scattering in proportion to the density of states, which in doped crystals missed measurements by more, nearly always falling short, and sometimes had the wrong sign.", "The highest power factor is sought among the dopings of 10¹⁷ to 10²¹ per cm³ that give the coefficient the carriers' own sign, and leave the Fermi level within 0.5 eV of the gap.", "Doping only moves the Fermi level in the static crystal's bands, which is crude at 10²¹ per cm³. Phonon drag and polarons are left out, and whether the crystal can be so doped or so heated isn't calculated.", "The remaining notes are on the crystal's structure and ground state.", "The gap in r²SCAN is typically 20 to 30% too narrow, by our tests."], "caution": "Some of these results are doubtful; see the notes after them.", "structure": {"cell": {"a": 3.907, "b": 7.673, "c": 7.45}, "sites": [["W", "4d", 0.0608, 0.0298, 0.25], ["O", "4a", 0, 0, 0], ["O", "4d", 0.0076, 0.2598, 0.25], ["O", "4d", 0.4906, 0.5132, 0.25]], "relaxed_in": "r²SCAN", "starting_structure": "a calculated one from the Materials Project"}, "values": {"net_doping_per_cm3": [1e+18, 1e+19, 1e+20, 1e+21], "seebeck_coefficient_microvolt_per_K": {"300 K": [-449, -262, -126, -33], "600 K": [-574, -378, -197, -63], "900 K": [-634, -437, -246, -90]}, "seebeck_coefficient_with_scattering_by_density_of_states_microvolt_per_K": {"300 K": [-357, -172, -62, -9], "600 K": [-481, -288, -132, -28], "900 K": [-555, -359, -181, -50]}, "seebeck_coefficient_by_axis_microvolt_per_K": {"a": {"300 K": [-386, -196, -63, -103], "600 K": [-531, -340, -203, -150], "900 K": [-697, -503, -340, -178]}, "b": {"300 K": [-456, -270, -130, -22], "600 K": [-576, -380, -196, -46], "900 K": [-628, -430, -236, -70]}, "c": {"300 K": [-450, -263, -126, -33], "600 K": [-575, -379, -198, -63], "900 K": [-635, -438, -246, -89]}}, "conductivity_over_relaxation_time_1e18_per_ohm_m_s": {"300 K": [0.071, 0.7, 6.8, 59], "600 K": [0.067, 0.67, 6.6, 58], "900 K": [0.064, 0.64, 6.3, 57]}, "conductivity_over_relaxation_time_by_axis_1e18_per_ohm_m_s": {"a": {"300 K": [0.011, 0.095, 0.46, 9.3], "600 K": [0.006, 0.057, 0.44, 11], "900 K": [0.0059, 0.059, 0.58, 13]}, "b": {"300 K": [0.076, 0.77, 7.8, 60], "600 K": [0.076, 0.76, 7.6, 58], "900 K": [0.072, 0.72, 7.1, 55]}, "c": {"300 K": [0.12, 1.2, 12, 110], "600 K": [0.12, 1.2, 12, 100], "900 K": [0.12, 1.1, 11, 100]}}, "fermi_level_above_the_conduction_band_bottom_eV": {"300 K": [-0.06, 0.0, 0.1, 0.37], "600 K": [-0.19, -0.07, 0.07, 0.36], "900 K": [-0.35, -0.17, 0.02, 0.35]}, "conductivity_mass_in_electron_masses": {"300 K": [0.4, 0.4, 0.42, 0.48], "600 K": [0.42, 0.42, 0.43, 0.49], "900 K": [0.44, 0.44, 0.44, 0.5]}, "seebeck_mass_in_electron_masses": {"300 K": [0.71, 0.75, 1.0, 1.1], "600 K": [0.94, 0.95, 1.0, 1.1], "900 K": [0.99, 1.0, 1.0, 1.1]}, "highest_power_factor_over_relaxation_time_1e10_W_per_m_K2_s": {"300 K": 11, "600 K": 28, "900 K": 49}, "doping_at_that_power_factor_per_cm3": {"300 K": 1e+20, "600 K": 2e+20, "900 K": 4e+20}, "seebeck_coefficient_at_that_power_factor_microvolt_per_K": {"300 K": -108, "600 K": -140, "900 K": -140}, "gap_of_these_bands_eV": 2.48}, "ground_state": {"method": "r²SCAN", "program": "dft", "energy_above_hull_meV_per_atom": 0, "magnetic_order": "none"}, "notes_on_the_results": {"notes": ["The bands are r²SCAN's, corrected by a fit to HSE06's own levels at 42 k-points. Near the edges the fit misses a point that is left out of it by about 1 meV, on average.", "The bands have a gap of 2.48 eV, against a gap of 1.61 eV in r²SCAN with spin–orbit coupling.", "Within 0.3 eV of their bottom, the conduction bands have minima at Γ (one valley).", "The values without an axis are for grains of all orientations side by side. It can conduct under 5% as well along a as it does at best, so the coefficient there is of little use."]}, "run_times": {"this_property": ["r²SCAN+SOC single point with band energies, 5 runs (16 atoms, 54 k-points): from 10 s (bands at 12 k-points) to 31 s (bands at 116 k-points) on 16 vCPUs (AMD EPYC), summing to 1.8 min.", "Gaussian-process model of a hybrid's correction to the bands, 3 runs: 1 to 2 s each on 4 vCPUs (AMD EPYC), summing to 5 s.", "HSE06+SOC single point with band energies, 4 runs (16 atoms, 45 k-points, light settings): from 66 s (bands at 9 k-points) to 85 s (bands at 6 k-points) on 32 vCPUs, summing to 5.0 min.", "BoltzTraP2, band interpolation and Boltzmann transport (16 atoms, 17 bands, 278 irreducible k-points): 9 s on 4 vCPUs (AMD EPYC).", "BoltzTraP2, band interpolation and search for valleys (16 atoms, 17 bands, 278 irreducible k-points): 4 s on 4 vCPUs (AMD EPYC).", "Together these used 3.2 vCPU-hours."]}}